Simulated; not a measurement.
{"material": "amorphous SiO₂/largely crystalline HfO₂ with an oxide layer of Ge, at 10.9×10¹⁴ cations/cm²", "family": "thinner and thicker dipole layers between amorphous silica and largely crystalline hafnia", "design": {"dopant": "Ge", "codopant": null, "share": 50, "cations": 12}, "added_cations_1e14_per_cm2": {"Ge": 10.88}, "method": "Learned potentials made this structure. NEP89 quenched the two films, and PET-MAD relaxed them, and then, with every mass set to 25 u, melted the middle of the stack at 5000 K, held it at 3200 K for 4.5 ps, cooled it to 1400 K in 9 ps and then to 100 K, and relaxed it. r²SCAN at 500 eV (PAW, Γ point, dipole correction) then relaxed it for up to 12 steps, towards 0.12 eV/Å. Atoms tagged 0 stayed where the potentials put them, and those tagged 2 moved as one body. The undoped stacks' and crystalline oxides' values were calculated beforehand in the DFT code, with the same PAW files. A threshold shift is the vacuum step of a blank, which is the same stack with a layer of HfO₂, less this stack's. The blank's layer has as many cations as this one. What HSE06 adds to the blank is taken from a blank with eight. No cell was tested for whether bonds still join the silica to the hafnia.", "check_against_measurements": "At this dose the method failed its check. With La, Al and Y, mean shifts from the blank were 0.37 V off, where predicting no shift gives 0.29, though the three came out in the measured order. From the stack with no layer, which wasn't the check's zero, they were 0.20 V off. The measured values were interpolated or scaled from other doses, and the other elements and quantities are unchecked at this one. No measured shift was compared for Ge.", "limits": "There is no silicon channel, gate metal or fixed charge, and the layer was put at the interface by hand. The potentials have no explicit long-range electrostatics. PET-MAD's energies favour large dipoles more than r²SCAN's do, so it probably exaggerates differences between layers. The slab's free faces can set its gap. The melt's height is fixed by an assumed volume for each oxide, which the added thickness mostly repeats.", "note": "This is one small glass. Its step scatters from glass to glass by 0.6 to 1.2 V, depending on the layer, so only the mean of many is a prediction. A state's shares are as the DFT code divides it among the atoms, and another division would give other shares.", "zero_of_the_shifts": "The blank only adds HfO₂ to HfO₂, which should shift nothing, yet its vacuum step lies 0.41 ± 0.05 V from that of the stack with no layer, for an unknown cause. So the zero of these shifts is unsure by about that much, and those from the blank were mostly more negative than the measured ones. This layer's mean shift is negative from the blank and positive from the stack with no layer, so the calculation doesn't show which way it moves a threshold.", "threshold_shift_of_all_cells_V": {"mean": -0.323, "standard_error": 0.074, "cells": 127, "mean_from_the_stack_with_no_layer": 0.088}, "r2SCAN": {"vacuum_step_hafnia_less_silica_eV": -2.849, "slab_gap_eV": 3.424, "highest_filled_state_shares": {"O": 0.94, "Si": 0.0, "Hf": 0.05, "Ge": 0.0}, "lowest_empty_state_shares": {"O": 0.39, "Si": 0.0, "Hf": 0.61, "Ge": 0.0}, "threshold_shift_V": 1.378, "largest_force_left_eV_per_angstrom": 0.059, "dopants": {"Ge": {"effective_coordination_number": 4.18, "oxygen_bond_angstrom": 1.769, "share_of_its_oxygens_on_Si": 0.23, "share_of_its_oxygens_on_Hf": 0.43}}, "Si_O_Si_bridges": 44, "oxygens_on_one_Si": 8, "O_O_bonds": 0}, "structure_from_the_learned_potentials": {"cell_angstrom": [10.5, 10.5, 30.0], "elements": "O O O O O Si Si O Si Si Si O Si Si O O O Si O Si Si O O Si Si Si O O O O O Si O O O O O O O O Si O O O Si O O O O O O O O Si O O O Si Si O Si Si Si O Si O Si O O O O O Hf O O O Hf O Hf O O O O O O O Hf O O O Hf Hf O O O O Hf O O O O O O Hf Hf O Hf O Hf O O Hf O O Hf Hf O O Hf O Hf O Hf O Hf O Hf O O Hf O Hf O O Hf O O O O O O O Hf Hf O Ge O O Ge Ge O O O Ge O Ge O Ge O Ge O Ge O O O O Ge O O O O O O Ge Ge O O O O Ge", "tags": "101011000000111100101101001100010011001110100001010111001011010010110110211222221212112212212221212111111112222111222112211211122212121221211211111111111111111111111111111111111111", "positions_angstrom": [[9.472, 7.458, 10.266], [6.463, 9.793, 5.072], [2.257, 2.306, 14.69], [7.145, 3.904, 5.453], [5.056, 5.326, 11.693], [9.29, 0.859, 8.818], [5.062, 9.721, 5.91], [4.737, 3.018, 5.996], [2.286, 0.317, 5.99], [1.471, 7.931, 7.259], [6.609, 5.971, 8.345], [3.157, 4.156, 7.726], [9.809, 6.849, 13.906], [8.97, 6.184, 11.156], [1.157, 8.146, 8.865], [8.49, 6.43, 14.76], [5.326, 6.929, 7.971], [5.747, 4.28, 6.188], [9.921, 8.441, 13.618], [3.699, 2.698, 7.186], [0.071, 8.634, 9.977], [4.556, 2.772, 10.896], [3.79, 0.089, 5.354], [3.947, 4.179, 11.452], [8.681, 3.822, 6.021], [6.807, 9.943, 8.339], [9.84, 10.019, 9.544], [5.08, 7.853, 11.168], [4.597, 8.189, 5.8], [6.177, 4.528, 7.738], [0.676, 4.201, 8.365], [3.902, 1.684, 9.861], [8.748, 3.639, 7.641], [8.982, 10.395, 5.133], [9.907, 6.033, 12.496], [6.696, 5.967, 9.885], [1.889, 9.407, 6.701], [8.011, 6.479, 7.624], [9.68, 2.261, 9.587], [7.663, 0.797, 8.71], [2.174, 3.864, 9.054], [4.516, 2.015, 8.405], [2.546, 8.774, 16.691], [9.978, 0.842, 7.349], [9.97, 1.032, 5.733], [5.452, 10.163, 7.449], [8.366, 7.775, 5.31], [2.35, 2.283, 9.59], [2.732, 6.909, 7.006], [0.806, 8.949, 11.404], [0.962, 0.732, 5.126], [9.598, 0.228, 12.449], [4.202, 0.099, 10.235], [0.214, 9.571, 12.785], [9.45, 2.54, 5.374], [2.49, 1.681, 6.863], [2.774, 4.674, 10.372], [7.912, 9.303, 5.651], [5.301, 9.485, 10.877], [6.457, 9.277, 9.738], [9.066, 6.73, 6.365], [6.032, 6.528, 11.252], [4.341, 6.862, 6.661], [4.889, 5.607, 5.756], [2.223, 1.216, 13.377], [9.337, 5.275, 5.683], [9.675, 3.79, 8.984], [5.804, 10.051, 12.263], [0.046, 7.358, 6.695], [0.612, 6.574, 14.825], [9.199, 4.85, 10.163], [7.828, 9.237, 7.285], [9.576, 9.428, 23.388], [4.438, 6.316, 17.252], [6.801, 5.285, 17.041], [0.189, 0.678, 23.109], [6.908, 7.677, 24.479], [5.757, 2.428, 24.918], [4.317, 2.426, 23.399], [2.948, 9.419, 24.861], [9.296, 9.636, 21.26], [0.504, 5.928, 24.924], [1.509, 2.3, 20.814], [5.757, 5.931, 24.918], [4.604, 3.256, 15.935], [6.759, 2.494, 21.201], [6.909, 4.178, 24.484], [2.947, 5.922, 24.872], [4.029, 5.898, 21.123], [0.19, 4.176, 23.112], [9.574, 2.428, 23.391], [2.708, 7.525, 20.93], [2.911, 0.676, 22.913], [5.437, 4.176, 23.102], [2.948, 2.418, 24.877], [1.509, 9.192, 20.969], [9.575, 5.928, 23.387], [3.966, 2.38, 21.169], [0.505, 2.425, 24.928], [9.371, 2.447, 21.257], [5.871, 0.749, 19.752], [3.515, 0.332, 19.031], [7.348, 7.956, 16.878], [5.412, 2.683, 19.699], [10.345, 5.74, 19.14], [6.121, 9.367, 14.672], [3.344, 0.074, 16.968], [5.438, 7.674, 23.093], [4.32, 5.924, 23.398], [2.914, 7.664, 22.913], [8.196, 2.432, 24.856], [7.929, 7.972, 20.687], [6.635, 9.376, 21.499], [6.207, 7.31, 19.849], [1.657, 7.673, 24.498], [1.655, 4.173, 24.504], [8.165, 4.178, 22.899], [9.944, 7.873, 19.463], [5.033, 5.866, 19.135], [8.164, 0.682, 22.899], [6.905, 0.678, 24.482], [7.57, 9.415, 19.327], [2.589, 0.58, 20.743], [8.196, 9.428, 24.849], [2.526, 4.088, 20.653], [7.827, 2.819, 15.817], [7.622, 0.588, 20.821], [2.912, 4.166, 22.92], [0.506, 9.426, 24.925], [4.322, 9.424, 23.39], [7.731, 0.2, 16.595], [1.657, 0.674, 24.5], [9.143, 4.092, 19.2], [0.193, 7.678, 23.104], [8.045, 4.06, 20.842], [5.757, 9.428, 24.912], [8.197, 5.932, 24.851], [1.431, 6.036, 20.616], [8.167, 7.676, 22.896], [4.004, 9.366, 21.223], [6.383, 4.546, 19.805], [5.435, 0.678, 23.097], [10.379, 2.375, 19.422], [5.41, 9.331, 19.612], [3.418, 3.895, 12.956], [0.038, 9.39, 20.019], [1.155, 2.055, 12.418], [2.842, 5.171, 15.291], [1.26, 5.453, 15.94], [8.022, 1.71, 17.374], [1.588, 6.284, 17.52], [3.905, 4.086, 19.178], [8.757, 2.998, 12.9], [3.057, 7.323, 17.428], [1.092, 4.056, 19.141], [6.571, 9.42, 16.339], [6.332, 1.623, 13.71], [5.235, 0.244, 13.806], [9.444, 6.129, 17.416], [7.408, 2.892, 14.008], [0.417, 3.973, 16.076], [10.027, 1.798, 13.054], [0.619, 0.385, 19.394], [3.713, 0.925, 12.916], [8.97, 5.971, 20.992], [6.407, 2.646, 17.754], [3.46, 3.668, 14.67], [9.839, 2.047, 17.378], [3.6, 7.735, 19.129], [10.141, 1.552, 14.798], [5.224, 9.527, 17.521], [1.445, 10.278, 13.634], [4.285, 0.484, 15.358], [0.613, 2.217, 16.081], [8.04, 6.44, 16.447], [7.532, 6.563, 11.942], [1.812, 1.365, 17.011], [6.49, 4.32, 14.422], [8.414, 1.472, 19.138], [6.279, 3.812, 16.208]]}, "structure_after_r2SCAN": {"cell_angstrom": [10.5, 10.5, 30.0], "elements": "O O O O O Si Si O Si Si Si O Si Si O O O Si O Si Si O O Si Si Si O O O O O Si O O O O O O O O Si O O O Si O O O O O O O O Si O O O Si Si O Si Si Si O Si O Si O O O O O Hf O O O Hf O Hf O O O O O O O Hf O O O Hf Hf O O O O Hf O O O O O O Hf Hf O Hf O Hf O O Hf O O Hf Hf O O Hf O Hf O Hf O Hf O Hf O O Hf O Hf O O Hf O O O O O O O Hf Hf O Ge O O Ge Ge O O O Ge O Ge O Ge O Ge O Ge O O O O Ge O O O O O O Ge Ge O O O O Ge", "tags": "101011000000111100101101001100010011001110100001010111001011010010110110211222221212112212212221212111111112222111222112211211122212121221211211111111111111111111111111111111111111", "positions_angstrom": [[9.431, 7.457, 10.224], [6.463, 9.793, 5.072], [2.053, 2.346, 14.621], [7.145, 3.904, 5.453], [5.026, 5.309, 11.692], [9.281, 0.862, 8.809], [5.062, 9.721, 5.91], [4.737, 3.018, 5.996], [2.286, 0.317, 5.99], [1.471, 7.931, 7.259], [6.609, 5.971, 8.345], [3.157, 4.156, 7.726], [9.645, 6.887, 13.85], [8.915, 6.189, 11.11], [1.153, 8.144, 8.867], [8.304, 6.456, 14.671], [5.326, 6.929, 7.971], [5.747, 4.28, 6.188], [9.748, 8.475, 13.56], [3.699, 2.698, 7.186], [0.04, 8.626, 9.951], [4.515, 2.757, 10.9], [3.79, 0.089, 5.354], [3.907, 4.177, 11.428], [8.681, 3.822, 6.021], [6.807, 9.943, 8.339], [9.82, 10.01, 9.519], [5.016, 7.82, 11.08], [4.597, 8.189, 5.8], [6.177, 4.528, 7.738], [0.676, 4.201, 8.365], [3.872, 1.677, 9.843], [8.748, 3.639, 7.641], [8.982, 10.395, 5.133], [9.826, 6.038, 12.471], [6.679, 5.913, 9.885], [1.889, 9.407, 6.701], [8.011, 6.479, 7.624], [9.677, 2.258, 9.588], [7.655, 0.802, 8.709], [2.166, 3.864, 9.036], [4.516, 2.015, 8.405], [2.339, 8.851, 16.6], [9.978, 0.842, 7.349], [9.97, 1.032, 5.733], [5.452, 10.163, 7.449], [8.366, 7.775, 5.31], [2.33, 2.284, 9.572], [2.732, 6.909, 7.006], [0.734, 8.942, 11.399], [0.962, 0.732, 5.126], [9.462, 0.23, 12.354], [4.139, 0.081, 10.19], [0.073, 9.585, 12.734], [9.45, 2.54, 5.374], [2.49, 1.681, 6.863], [2.752, 4.68, 10.348], [7.912, 9.303, 5.651], [5.225, 9.458, 10.825], [6.44, 9.295, 9.745], [9.066, 6.73, 6.365], [5.985, 6.515, 11.22], [4.341, 6.862, 6.661], [4.889, 5.607, 5.756], [2.054, 1.247, 13.311], [9.337, 5.275, 5.683], [9.674, 3.784, 8.976], [5.632, 10.0, 12.25], [0.046, 7.358, 6.695], [0.417, 6.646, 14.819], [9.178, 4.847, 10.145], [7.828, 9.237, 7.285], [9.321, 9.496, 23.292], [4.244, 6.411, 17.156], [6.592, 5.309, 16.916], [-0.066, 0.747, 23.013], [6.653, 7.746, 24.383], [5.501, 2.496, 24.823], [4.062, 2.494, 23.303], [2.693, 9.488, 24.765], [9.07, 9.703, 21.172], [0.249, 5.997, 24.828], [1.274, 2.368, 20.721], [5.502, 6.0, 24.823], [4.404, 3.306, 15.886], [6.52, 2.56, 21.095], [6.654, 4.247, 24.388], [2.692, 5.991, 24.776], [3.792, 5.966, 21.039], [-0.065, 4.245, 23.016], [9.319, 2.497, 23.295], [2.466, 7.579, 20.831], [2.656, 0.745, 22.818], [5.182, 4.244, 23.007], [2.693, 2.487, 24.782], [1.256, 9.233, 20.885], [9.32, 5.997, 23.291], [3.728, 2.453, 21.085], [0.25, 2.494, 24.832], [9.132, 2.514, 21.166], [5.645, 0.802, 19.674], [3.288, 0.436, 18.951], [7.134, 7.966, 16.836], [5.171, 2.729, 19.596], [10.118, 5.798, 19.045], [5.858, 9.337, 14.653], [3.144, 0.144, 16.885], [5.183, 7.743, 22.997], [4.064, 5.993, 23.302], [2.659, 7.732, 22.817], [7.94, 2.5, 24.76], [7.679, 8.02, 20.598], [6.404, 9.439, 21.415], [5.96, 7.363, 19.785], [1.402, 7.742, 24.402], [1.4, 4.242, 24.408], [7.909, 4.246, 22.804], [9.698, 7.921, 19.377], [4.804, 5.919, 19.035], [7.909, 0.751, 22.803], [6.65, 0.747, 24.386], [7.342, 9.468, 19.25], [2.334, 0.638, 20.648], [7.941, 9.497, 24.753], [2.291, 4.15, 20.553], [7.643, 2.839, 15.743], [7.391, 0.654, 20.731], [2.657, 4.234, 22.824], [0.251, 9.494, 24.83], [4.066, 9.493, 23.294], [7.529, 0.204, 16.53], [1.402, 0.742, 24.404], [8.919, 4.153, 19.108], [-0.063, 7.747, 23.008], [7.806, 4.12, 20.737], [5.502, 9.496, 24.816], [7.941, 6.0, 24.755], [1.193, 6.089, 20.542], [7.912, 7.744, 22.801], [3.753, 9.433, 21.137], [6.149, 4.602, 19.699], [5.18, 0.746, 23.001], [10.156, 2.437, 19.317], [5.174, 9.393, 19.541], [3.302, 3.908, 12.906], [-0.207, 9.441, 19.919], [0.998, 2.079, 12.337], [2.628, 5.189, 15.221], [1.054, 5.474, 15.878], [7.814, 1.733, 17.278], [1.391, 6.329, 17.45], [3.667, 4.155, 19.087], [8.578, 2.993, 12.792], [2.84, 7.39, 17.318], [0.868, 4.117, 19.047], [6.361, 9.43, 16.294], [6.243, 1.539, 13.691], [5.055, 0.24, 13.756], [9.23, 6.168, 17.328], [7.246, 2.876, 13.921], [0.199, 4.005, 16.034], [9.865, 1.808, 12.949], [0.402, 0.445, 19.337], [3.55, 0.951, 12.873], [8.729, 6.029, 20.92], [6.2, 2.671, 17.673], [3.268, 3.693, 14.609], [9.635, 2.057, 17.292], [3.345, 7.802, 19.033], [9.936, 1.595, 14.703], [5.005, 9.57, 17.467], [1.273, 10.321, 13.604], [4.112, 0.561, 15.303], [0.409, 2.249, 15.989], [7.831, 6.47, 16.346], [7.482, 6.606, 11.908], [1.607, 1.43, 16.954], [6.293, 4.288, 14.309], [8.198, 1.526, 19.055], [6.092, 3.824, 16.1]]}, "run_times": ["melt and quench of 2 cells with the learned potential PET-MAD, 64 runs (180 atoms): 3,212 to 9,440 s each on 4 vCPUs (AMD EPYC, Intel Xeon).", "r²SCAN relaxation, 128 runs (180 atoms): 86 to 940 s each on 16 vCPUs (AMD EPYC, Intel Xeon).", "HSE06 single point, 4 runs (180 atoms): 495 to 1,134 s each on 16 vCPUs (AMD EPYC)."]}